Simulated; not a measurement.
{"formula": "KReF5", "space_group": "C2/c", "property": "electric field gradients and quadrupole couplings", "method": {"name": "r²SCAN", "program": "dft", "known_error": "In our tests on 74 crystals, none a known magnet or with a U, 83 quadrupole couplings lay typically 10% from the measured ones, but small ones can be far off, and in four salts with nearly degenerate d orbitals Fe's Mössbauer splittings were mostly 1.6 to 3 times too large."}, "notes": ["The gradients are for atoms at rest. Vzz is the tensor's principal value of largest size. A coupling is the size of eQVzz/h, for the isotope's tabulated quadrupole moment Q (Stone, IAEA, INDC(NDS)-0833, 2021). A site's number counts its element's sites in the structure's order. The gradients are calculated with harder PAW data than usual, which can change the gradients at elements other than Re by about a tenth.", "Spin–orbit coupling is left out, which can move the gradients at and beside Re. In our tests it moved some heavy elements' by next to nothing, and Bi's in Bi₂Se₃ by over half.", "The gradients are those of the magnetic state, whose order, uneven filling of the orbitals or slight distortion can give a site a gradient or an asymmetry that the structure's symmetry forbids. Where it makes a site's atoms differ, the largest is given. An NQR line leaves out the hyperfine field of that order, which would split it.", "The remaining notes are on the crystal's structure and ground state.", "With spin–orbit coupling a gap in r²SCAN is usually too narrow, so it needn't be nearer the real one than the gap without.", "The magnetic orders were compared without spin–orbit coupling, which is strong on Re, and can change which is lowest.", "r²SCAN can choose the wrong magnetic order, or give one to a crystal that really has none."], "caution": "The crystal's structure or ground state is in some doubt; see the notes after the results.", "values": {"sites": {"K": {"Vzz_1e21_V_per_m2": -1.15, "asymmetry": 0.16, "isotope": "39K", "quadrupole_coupling_size_MHz": 1.68, "highest_NQR_line_MHz": 0.845}, "Re": {"Vzz_1e21_V_per_m2": 40.0, "asymmetry": 0.29, "Vzz_axis": "towards a neighbouring F", "isotope": "187Re", "quadrupole_coupling_size_MHz": 1877, "highest_NQR_line_MHz": 554}, "F1": {"Vzz_1e21_V_per_m2": 17.0, "asymmetry": 0.16}, "F2": {"Vzz_1e21_V_per_m2": 10.9, "asymmetry": 0.27}, "F3": {"Vzz_1e21_V_per_m2": 10.9, "asymmetry": 0.15}}}, "structure": {"cell": {"a": 9.791, "b": 7.388, "c": 7.9, "beta": 113.18}, "sites": [["K", "4e", 0, 0.4733, 0.25], ["Re", "4a", 0, 0, 0], ["F", "4e", 0, 0.0493, 0.25], ["F", "8f", 0.0137, 0.2609, 0.9777], ["F", "8f", 0.2138, 0.0199, 0.6074]], "relaxed_in": "r²SCAN", "starting_structure": "a calculated one from the Alexandria database"}, "ground_state": {"method": "r²SCAN", "program": "dft", "energy_above_hull_meV_per_atom": 45, "magnetic_order": "antiferromagnetic"}, "notes_on_the_results": {"notes": ["By Löwdin's projections, Re's d orbitals hold 4.66 electrons, and dxy + dx²−y² − (dxz + dyz)/2 − dz² is +0.12, with z along the axis of Vzz. These counts move charge from anions to cations, so they compare only between sites with like neighbours, and to about 0.03 electron. A positive imbalance makes Vzz more positive, but uneven p orbitals, which aren't counted, often outweigh it.", "The remaining notes are on the crystal's structure and ground state.", "Without a U, the gap in r²SCAN of a compound with moments on an open d shell can be several times too narrow."]}, "run_times": {"this_property": ["r²SCAN single point with electric field gradients (14 atoms, 144 k-points, spin-polarised, 800 eV cutoff): 52 s on 16 vCPUs (AMD EPYC).", "r²SCAN single point (14 atoms, 144 k-points, spin-polarised): 48 s on 16 vCPUs (Intel Xeon).", "Together these used 27 vCPU-minutes."]}}